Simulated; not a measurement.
{"formula": "Cs2SrThSe4", "space_group": "P2/m", "property": "band gap", "method": {"name": "HSE06, without phonons or spin–orbit coupling, but for the values that name the coupling", "program": "dft", "known_error": "In our tests on 150 semiconductors to which it gave 1 to 4 eV, HSE06 missed the measured gap by 0.3 eV on average, and was up to about 1 eV too narrow in ionic ones."}, "notes": ["The change that spin–orbit coupling makes to the gap is from HSE06 made self-consistent with it.", "In our tests on 16 gaps under 4 eV, HSE06 with the coupling was 0.2 eV narrower than measured on average, and it can be 1 eV narrower in an ionic crystal.", "Coordinates of k are in the reciprocal axes of the conventional cell."], "structure": {"cell": {"a": 7.694, "b": 4.44, "c": 8.699, "beta": 107.04}, "sites": [["Cs", "1a", 0, 0, 0], ["Cs", "1e", 0.5, 0.5, 0], ["Sr", "1f", 0, 0.5, 0.5], ["Th", "1g", 0.5, 0, 0.5], ["Se", "2m", 0.2523, 0, 0.6934], ["Se", "2n", 0.2852, 0.5, 0.3083]], "relaxed_in": "r²SCAN+rVV10", "starting_structure": "a calculated one from the Alexandria database"}, "values": {"band_gap_eV": 2.64, "gap_type": "indirect, but nearly direct", "valence_top_at": "zone-boundary point k = (0.5, 0, −0.5)", "conduction_bottom_at": "Γ", "least_direct_gap_eV": 2.66, "least_direct_gap_at": "Γ", "band_gap_with_spin_orbit_eV": 2.57, "gap_type_with_spin_orbit": "direct, or nearly so", "least_direct_gap_with_spin_orbit_eV": 2.57}, "ground_state": {"method": "r²SCAN+rVV10", "program": "dft", "energy_above_hull_meV_per_atom": 0, "band_gap_eV": 2.21, "band_gap_with_spin_orbit_eV": 2.15, "magnetic_order": "none"}, "run_times": {"this_property": ["HSE06 single point with band energies, 2 runs (8 atoms): 8 s (18 k-points, bands at 1 k-point) and 24 s (45 k-points, bands at 7 k-points) on 16 vCPUs (AMD EPYC).", "HSE06+SOC single point with band energies (8 atoms, 18 k-points, bands at 1 k-point): 53 s on 16 vCPUs (AMD EPYC).", "Together these used 23 vCPU-minutes."]}}